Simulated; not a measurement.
{"formula": "Na2CrSbTe4", "space_group": "P2/m", "property": "band gap", "method": {"name": "HSE06, without phonons or spin–orbit coupling", "program": "our DFT code", "known_error": "In our tests on 44 magnetic insulators of 3d metals, HSE06 missed the measured gap, mostly an edge of absorption, by 0.7 eV on average, and was usually too wide."}, "notes": ["The least direct gap is taken within one spin.", "Spin–orbit coupling, which is left out, may narrow or close this gap.", "In our tests on 257 tellurides, it took 0.2 eV off the gap in the median, and up to 0.6.", "HSE06's band edges were sought on its k-mesh, at points where the ground state's bands lie at or near their edges, and where its own levels pointed to a narrower gap. So a place that symmetry doesn't fix is usually taken from those bands, and is only rough.", "HSE06 can open a false gap in a magnetic chalcogenide, pnictide or intermetallic compound of V, Cr, Fe, Co or Ni that is really a metal, or make a real gap far too wide: in one of our tests three times the measured one.", "HSE06 with spin–orbit coupling isn't set up here for magnets.", "Coordinates of k are in the reciprocal axes of the conventional cell.", "The remaining notes are on the crystal's structure and ground state.", "r²SCAN+rVV10 can choose the wrong magnetic order, or give one to a crystal that really has none."], "caution": "The crystal's structure or ground state is in some doubt; see the notes after the results.", "structure": {"cell": {"a": 7.307, "b": 4.209, "c": 7.822, "beta": 107.98}, "sites": [["Na", "1a", 0, 0, 0], ["Na", "1e", 0.5, 0.5, 0], ["Cr", "1f", 0, 0.5, 0.5], ["Sb", "1g", 0.5, 0, 0.5], ["Te", "2m", 0.2149, 0, 0.71], ["Te", "2n", 0.2355, 0.5, 0.2759]], "relaxed_in": "r²SCAN+rVV10", "starting_structure": "a calculated one from the Alexandria database"}, "values": {"band_gap_eV": 0.28, "gap_type": "indirect", "valence_top_at": "near k = (0.5, 0.1, 0)", "conduction_bottom_at": "zone-boundary point k = (0.5, 0, −0.5)", "least_direct_gap_eV": 0.4, "least_direct_gap_at": "zone-boundary point k = (0, 0.5, 0)", "band_gap_with_spin_orbit_eV": null}, "ground_state": {"method": "r²SCAN+rVV10", "program": "our DFT code", "energy_above_hull_meV_per_atom": 37, "band_gap_eV": 0.06, "band_gap_with_spin_orbit_eV": 0.0, "magnetic_order": "ferromagnetic", "kind_of_order_is_decided_in_this_method": false}, "repeats": [{"of": "relaxation and ground state", "report": ["Where the record gives no value, any figure that this repeat has for it isn't a value either.", "VASP relaxed Na₂CrSbTe₄ again in r²SCAN+rVV10, from our DFT code's structure but with its own starting spins, with VASP's own PAW files and energies of the elements. Our DFT code's values are in brackets.", "It has space group P2/m, with a = 7.315 Å (7.307 Å), b = 4.214 Å (4.209 Å), c = 7.815 Å (7.822 Å), β = 108.02° (107.98°), and no atom shifted by more than 0.005 Å within the cell.", "Formation energy: −0.611 eV per atom (−0.606).", "Volume: 28.63 Å³ per atom (28.60).", "Gap in HSE06: 0.29 eV (0.28).", "Gap in r²SCAN+rVV10: 0.07 eV (0.06).", "Net moment: 3.00 μB per formula unit (3.00).", "Largest site moment: 3.24 μB (3.25).", "Magnetism: undecided, since the lowest states are too close to rank with confidence. One has opposed spins and no net moment, and the results here are for another, which is ferromagnetic, with a net moment of 3.00 μB per formula unit (μ₀M = 0.153 T). The moments within atomic spheres, whose radii are about 0.4 of each atom's shortest bond and so grow with it, are Cr 3.24, Te1 −0.11, Te2 −0.06 μB.", "This is the lowest state found from ten collinear starts. On the structure relaxed from parallel spins, rougher runs with fewer k-points give the states these energies in meV per Cr, by the share of Cr–Cr pairs that are opposed: none at 4.21 Å, none at 7.32 Å and all at 7.81 Å, −0.8; parallel, 0; none at 4.21 Å, none at 7.32 Å and half at 7.81 Å, +0.3; none at 4.21 Å, half at 7.32 Å and all at 7.81 Å, +2.0; all at 4.21 Å, none at 7.32 Å and none at 7.81 Å, +34. With the full k-points, and relaxed only where that promised a gain, the best other state lies 0.7 meV per Cr higher. The gap depends on the order: in r²SCAN+rVV10 and on the same k-points, the other state, with opposed spins and no net moment, has a gap that is 0.17 eV wider. The list leaves out further states, from +5.4 up.", "For the gap, VASP ran HSE06 on a coarse k-mesh. Its gap is corrected by the change in our DFT code's from that mesh to the ground state's, which is +0.04 eV."], "run_times": {"this_calculation": ["The learned potential PET-OMat, finite-difference Hessian to precondition DFT's relaxation (8 atoms): 12 s on 4 vCPUs (AMD EPYC).", "Our DFT code, HSE06 single point with band energies (8 atoms, 12 k-points, bands at 3 k-points, spin-polarised): 16 s on 16 vCPUs (Intel Xeon)."]}}], "notes_on_the_results": {"notes": ["Both edges belong to the majority spin.", "The remaining notes are on the crystal's structure and ground state.", "The magnetic order is undecided, since the lowest states are too close to rank with confidence.", "The gap depends on the order: in r²SCAN+rVV10 and on the same k-points, another state, with opposed spins and no net moment, has a gap of 0.39 eV.", "Calculated moments can open a gap as narrow as this crystal's in one that is really a metal, as r²SCAN's do in TaSe₂, though a real gap may also be wider."]}, "run_times": {"this_property": ["Our DFT code, HSE06 single point with band energies, 3 runs (8 atoms, 45 k-points, spin-polarised): from 26 s (bands at 7 k-points) to 45 s (bands at 9 k-points) on 16 vCPUs, summing to 1.8 min.", "Our DFT code, PBEsol+U single point, 6 runs (8 atoms, 12 k-points, spin-polarised): 11 to 17 s each on 4 vCPUs (Intel Xeon), summing to 79 s.", "Our DFT code, PBEsol+U search for the lowest filling of the orbitals (8 atoms, 12 k-points, spin-polarised, light settings): 9 s on 4 vCPUs (Intel Xeon).", "Together these used 35 vCPU-minutes."]}}